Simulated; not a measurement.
{"film": "amorphous In–Ga–Zn oxide (In:Ga:Zn = 2:1:3)", "defect": "an oxygen vacancy", "method": "Plane-wave PAW DFT in VASP 6.6.1, with the potentials In_d, Ga_d_GW, Zn, O and H, at 450 eV, in a periodic amorphous cell of about 72 metal atoms, made self-consistent at the one k-point (¼, ¼, ¼). Each run begins with a rough one in PBEsol, which in a charged cell gives a BRMIX warning, as it starts from neutral atoms. Every run is a single point at a structure that r²SCAN relaxed in our DFT code, in a cell that a learned potential had quenched. A defect's structure is a minimum from a search about one site. It needn't be the lowest there, nor its charge the stable one. The cell has one defect for about 100 O, and a uniform background cancels any charge. Its O are matched to the perfect film's by the least movement, which also names any vacant site, and a distance from the defect is from the nearest of that site and its H. r²SCAN and LAK are meta-GGAs, and HSE06 is a screened hybrid. A hyperfine coupling, as ESR or ENDOR sees it, is between the cell's one unpaired electron and a nucleus, with the atoms at rest, scalar relativity and no spin–orbit coupling. It has an isotropic (Fermi contact) part and a dipolar one, and its principal values include both. The core's polarisation is included for O, and left out for the metals. The nuclear g-factors are 5.586 for ¹H, −0.758 for ¹⁷O, 1.231 for ¹¹⁵In, 1.344 for ⁶⁹Ga and 0.350 for ⁶⁷Zn, from PySCF's table. An atom's spin is that within its own sphere, so the atoms' spins add up to less than one, and H's small sphere holds only about 37% of a neutral H atom's. The spread is the share of the atoms over which the spin lies, by the participation ratio of their spins' sizes. The pattern's standard deviation is that in field of all the ESR lines together, resolved splittings included, from the couplings of all the cell's In, Ga and H, taken as those isotopes, over all directions, at a g of 2 and in a much greater field. It isn't one line's width, and where one nucleus gives most of it, ESR may see separate lines. In, Ga and Zn count as bonded to O within 2.65, 2.35 and 2.5 Å, and to H within 2.45, 2.2 and 2.25, and H to O within 1.3.", "film's_making": "The film is modelled by 7 cubic, periodic and stoichiometric cells of 162 atoms, with no surface and no hydrogen of their own. A learned potential cooled each from a melt, at 10 K/ps from 1,900 to 700 K, at no pressure. 3 more of this film's cells were dropped for beginning to crystallise. r²SCAN relaxed the cells to zero pressure, though a cube keeps a shear stress of about 1 GPa, and aged them: it put a vacancy (neutral, and +2) or a proton at each O, or a hydride beside each metal atom, relaxed, undid that and relaxed again, and kept any form that was over 0.04 eV lower with no O–O or metal–metal bond. A wider search can still find lower ones. A sputtered or ALD film isn't made so, and its structure may differ.", "known_errors": "Such a form is almost never the stable one, and many sites have none. Of about 2,100, 99% lay over the mean of the two neighbouring charges in HSE06, and a neutral H atom by 1.7 to 3.2 eV. In eight small radicals in r²SCAN, each element's largest principal values were on average within 3% of those of PySCF with all electrons. In another, whose spin lies in a p orbital of O, r²SCAN's isotropic part there was 50% too large, and HSE06's 4%. At a Zn with spin in its d shell, the core's term that is left out can exceed the isotropic coupling. In six defects' cells in r²SCAN, four k-points moved the largest isotropic coupling by at most 3%, though in three the gap closed, so a larger cell, which wasn't tried, might not hold the electron so. LAK's and HSE06's values are at r²SCAN's structure, and would differ at their own. No second code has repeated a film.", "lab_check": "Against the largest principal values at ten nuclei, of interstitial Zn in ZnSe, H in CaF₂, muonium in MgO and the radicals ZnH, GaO and InO, HSE06's median miss was 5%, with eight within 30%, which passes our bars of 15% and three quarters. r²SCAN's was 5%, and LAK's 6%. But the only Ga and In among them, in GaO and InO, were 46 and 68% too small in HSE06, 30 and 44% in r²SCAN, and 10 and 12% in LAK. We found no measured coupling of a vacancy, or in a film.", "series": "Hyperfine couplings: oxygen vacancies in amorphous In–Ga–Zn oxide (In:Ga:Zn = 2:1:3)", "cell": {"name": "cell 4, site 109", "atoms_with_no_defect": "In24 Ga12 Zn36 O90", "side_Å": 12.63, "film's_density_g/cm³": 6.06}, "charge": "+1", "metals_about_the_vacant_site_in_the_perfect_film": "GaZn3", "atoms_within_4_Å_of_the_defect_or_described_below,_by_their_numbers_in_this_cell,_xyz_in_Å": "the vacant site: 0.00 0.00 0.00; Ga 30: -0.31 1.69 -0.65; Zn 55: 1.89 -0.14 -0.28; Zn 36: 0.12 -0.53 2.30; Zn 47: -2.03 -0.79 -1.12; O 150: -2.06 1.20 -0.88; O 89: -1.81 -0.49 2.11; O 113: 0.25 2.97 0.50; O 151: 2.12 -0.77 -2.12; O 135: 2.60 1.65 -0.54; O 102: -1.64 -2.63 -0.59; O 126: -1.11 -0.67 -2.92; O 91: 2.82 -1.18 1.02; O 121: 0.62 1.18 2.95; O 82: 0.19 2.28 -2.34; Zn 50: -0.24 -3.24 0.62; O 76: 0.45 -2.40 2.26; Ga 29: -0.20 2.73 2.26; O 130: 1.24 -3.37 -0.75; Zn 44: 0.67 -0.93 -3.61; In 5: -1.69 1.22 -3.31; O 156: -2.01 2.47 2.28; In 6: -3.79 2.85 -1.07; In 19: 0.20 4.59 -2.48", "about_this_form": ["In r²SCAN this form's highest filled level lies over the conduction edge or within 0.6 eV of it, so in a larger cell the band may take its electrons."], "electrons": "one more than O²⁻, OH⁻, H⁻ and H₂ need", "spin's_spread": {"r²SCAN": 0.067, "LAK": 0.065, "HSE06": 0.055}, "atom_with_the_most_spin_in_its_sphere": {"r²SCAN": "Ga 30", "LAK": "Ga 30", "HSE06": "Ga 30"}, "nuclei,_which_are_any_H_and_the_atoms_with_the_most_spin_or_contact_density": [{"nucleus": "⁶⁹Ga of atom 30", "neighbours": "O at 1.81, 1.84 and 1.86 Å; nearest metal Zn at 2.88 Å", "from_the_defect_Å": 1.84, "in_the_perfect_film": "O at 1.81, 1.85, 1.87 and 1.88 Å; nearest metal Zn at 2.88 Å", "moved_from_there_Å": 0.15, "spin_in_s,_p_and_d": {"r²SCAN": "0.047 0.071 0.013", "LAK": "0.049 0.072 0.012", "HSE06": "0.050 0.076 0.014"}, "isotropic_coupling_MHz": {"r²SCAN": 892, "LAK": 934, "HSE06": 928}, "principal_values_MHz": {"r²SCAN": [840, 844, 991], "LAK": [877, 881, 1044], "HSE06": [873, 877, 1034]}}, {"nucleus": "⁶⁷Zn of atom 55", "neighbours": "O at 1.90, 1.95 and 1.96 Å; nearest metal Ga at 2.88 Å", "from_the_defect_Å": 1.91, "in_the_perfect_film": "O at 1.93, 1.97, 1.98 and 1.99 Å; nearest metal Zn at 2.96 Å", "moved_from_there_Å": 0.11, "spin_in_s,_p_and_d": {"r²SCAN": "0.029 0.038 0.011", "LAK": "0.029 0.040 0.010", "HSE06": "0.032 0.040 0.009"}, "isotropic_coupling_MHz": {"r²SCAN": 129, "LAK": 122, "HSE06": 136}, "principal_values_MHz": {"r²SCAN": [120, 121, 145], "LAK": [113, 113, 140], "HSE06": [127, 127, 153]}}, {"nucleus": "¹⁷O of atom 150", "neighbours_(and_how_many_O_each_metal_has)": "Ga at 1.84 Å (3 O), Zn at 2.00 Å (4 O), In at 2.40 Å (5 O), In at 2.46 Å (6 O)", "from_the_defect_Å": 2.54, "in_the_perfect_film": "Ga at 1.85 Å (4 O), Zn at 2.16 Å (5 O), In at 2.22 Å (5 O), In at 2.35 Å (6 O)", "moved_from_there_Å": 0.22, "spin_in_s,_p_and_d": {"r²SCAN": "0.004 0.050 0.000", "LAK": "0.004 0.055 0.000", "HSE06": "0.005 0.051 0.000"}, "isotropic_coupling_MHz": {"r²SCAN": -37.3, "LAK": -39.0, "HSE06": -37.1}, "principal_values_MHz": {"r²SCAN": [-27.1, -27.4, -57.5], "LAK": [-28.8, -28.9, -59.3], "HSE06": [-26.5, -26.9, -58.0]}}, {"nucleus": "¹⁷O of atom 113", "neighbours_(and_how_many_O_each_metal_has)": "Ga at 1.81 Å (3 O), Ga at 1.83 Å (4 O), In at 2.18 Å (6 O)", "from_the_defect_Å": 3.02, "in_the_perfect_film": "Ga at 1.81 Å (4 O), Ga at 1.83 Å (4 O), In at 2.16 Å (6 O)", "moved_from_there_Å": 0.06, "spin_in_s,_p_and_d": {"r²SCAN": "0.002 0.047 0.000", "LAK": "0.003 0.050 0.000", "HSE06": "0.003 0.047 0.000"}, "isotropic_coupling_MHz": {"r²SCAN": -19.8, "LAK": -22.3, "HSE06": -20.2}, "principal_values_MHz": {"r²SCAN": [-9.9, -10.2, -39.4], "LAK": [-12.3, -12.7, -42.0], "HSE06": [-10.0, -10.4, -40.1]}}, {"nucleus": "¹¹⁵In of atom 6", "neighbours": "O at 2.08, 2.12, 2.19, 2.29 and 2.40 Å; nearest metal Zn at 3.35 Å", "from_the_defect_Å": 4.86, "in_the_perfect_film": "O at 2.10, 2.14, 2.19, 2.22 and 2.28 Å; nearest metal Zn at 3.34 Å", "moved_from_there_Å": 0.05, "spin_in_s,_p_and_d": {"r²SCAN": "0.003 0.002 0.001", "LAK": "0.003 0.002 0.001", "HSE06": "0.003 0.002 0.001"}, "isotropic_coupling_MHz": {"r²SCAN": 103, "LAK": 74, "HSE06": 83}, "principal_values_MHz": {"r²SCAN": [100, 100, 108], "LAK": [71, 72, 79], "HSE06": [80, 80, 88]}}, {"nucleus": "¹¹⁵In of atom 19", "neighbours": "O at 2.07, 2.10, 2.20, 2.26 and 2.31 Å; nearest metal Zn at 3.18 Å", "from_the_defect_Å": 5.22, "in_the_perfect_film": "O at 2.06, 2.10, 2.19, 2.28 and 2.30 Å; nearest metal Zn at 3.19 Å", "moved_from_there_Å": 0.04, "spin_in_s,_p_and_d": {"r²SCAN": "0.002 0.001 0.000", "LAK": "0.002 0.001 0.000", "HSE06": "0.002 0.001 0.000"}, "isotropic_coupling_MHz": {"r²SCAN": 75.6, "LAK": 57.6, "HSE06": 59.3}, "principal_values_MHz": {"r²SCAN": [74.4, 74.5, 77.8], "LAK": [56.3, 56.4, 60.0], "HSE06": [58.0, 58.1, 61.7]}}], "ESR_pattern's_standard_deviation_mT": {"whole": {"r²SCAN": 38.9, "LAK": 39.1, "HSE06": 39.1}, "without_the_nucleus_that_adds_most": {"r²SCAN": 15.3, "LAK": 11.2, "HSE06": 12.2}}, "run_times": ["r²SCAN single point with spin, and hyperfine couplings, in VASP (161 atoms): 1,671 s on 16 vCPUs (Intel Xeon).", "LAK single point with spin, and hyperfine couplings, in VASP (161 atoms): 1,939 s on 16 vCPUs (Intel Xeon).", "HSE06 single point with spin, and hyperfine couplings, in VASP (161 atoms): 4,859 s on 32 vCPUs (AMD EPYC)."]}